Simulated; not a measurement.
{"formula": "In2NpBr4F2", "space_group": "C2/m", "property": "orbital make-up of the electronic states", "method": {"name": "r²SCAN+rVV10, with Löwdin's projections of the states", "program": "our DFT code", "known_error": "In our tests on 61 crystals, our DFT code and VASP agreed within 0.05 eV on a centre and 1 point on a share nine times in ten, but another choice of orbitals often changes a share by 10 to 60% of itself, and typically moves a centre by 0.1 eV, or by 0.3 for an early metal's d and 0.7 for a metal's p."}, "notes": ["Our DFT code projects the states on free atoms' orbitals, made orthogonal by Löwdin's method, and our own script averages over energy, so counts and shares are approximate.", "A shell's centre is the mean energy of the middle 80% of its filled states, over all its element's atoms, and its marks are the means around their 10% and 90% points. Its count includes its share of the bonds, so a formally empty shell has one too.", "What a shell has below the lowest energy that is counted, as in the 2s bands of N, O and F, is left out, so its count can be short.", "Energies are from the valence-band top, and states are counted down to −12 eV, or −17 for In 5s. A shell may have gaps between its marks, so its centre is a mean and needn't be a level. Weight in a distant band can pull a mark far out, and the centre too.", "In reality the 5f states of Np are much changed by spin–orbit coupling and by correlation, which are left out, so their figures are only a rough guide.", "The shares of the highest filled and the lowest empty state are means over any states that are degenerate with them. Those within 0.3 eV can differ, since a flatter band nearby can outweigh that state.", "The rest of the states lies in shells that aren't named, such as most elements' outer s, or in no orbital, as between the atoms. Most metals' empty p shells aren't projected on, so their neighbours' counts and shares take in part of that weight.", "The d shell of Np is wide enough to take in part of the neighbours' states, so its weight in the filled states can be too high.", "These states are calculated without spin–orbit coupling, which would split Br 4p and In 5p.", "The remaining notes are on the crystal's structure and ground state.", "A partly filled 5f shell has several states in r²SCAN, and a calculation can end in one that is up to 0.1 eV per atom above the lowest, with another gap and another ranking of the magnetic orders.", "The ground state's moments on neptunium are the spins alone, without the orbital moments that spin–orbit coupling brings. The real moments on neptunium, and their order, may be quite different, or they may vanish.", "r²SCAN puts the filled 5f levels of neptunium too high and the empty ones too low, so the real gap may be much wider than r²SCAN's, as it was by 1.5 to 2 eV in our tests of three dioxides.", "r²SCAN+rVV10 can choose the wrong magnetic order, or give one to a crystal that really has none."], "caution": "The crystal's structure or ground state is in some doubt; see the notes after the results.", "structure": {"cell": {"a": 11.675, "b": 7.744, "c": 5.719, "beta": 100.49}, "sites": [["In", "4i", 0.3082, 0, 0.6642], ["Np", "2a", 0, 0, 0], ["Br", "8j", 0.1122, 0.2557, 0.7812], ["F", "4i", 0.1414, 0, 0.2871]], "relaxed_in": "r²SCAN+rVV10", "starting_structure": "a calculated one from the Alexandria database"}, "values": {"filled_shells": {"In 5s": {"electrons_per_atom": 1.9, "centre_eV": -2.01, "lower_mark_eV": -4.9, "upper_mark_eV": -0.3}, "In 5p": {"electrons_per_atom": 0.6, "centre_eV": -2.82, "lower_mark_eV": -4.8, "upper_mark_eV": -1.1}, "Np 6d": {"electrons_per_atom": 1.5, "centre_eV": -3.7, "lower_mark_eV": -5.3, "upper_mark_eV": -1.5}, "Np 5f": {"electrons_per_atom": 3.8, "centre_eV": -0.99, "lower_mark_eV": -3.7, "upper_mark_eV": -0.3}, "Br 4p": {"electrons_per_atom": 5.3, "centre_eV": -2.24, "lower_mark_eV": -3.6, "upper_mark_eV": -0.9}, "F 2p": {"electrons_per_atom": 5.4, "centre_eV": -4.79, "lower_mark_eV": -5.9, "upper_mark_eV": -3.7}}, "shares_within_0.3_eV_of_the_valence_band_top_percent": {"Br 4p": 34, "In 5s": 32, "Np 5f": 27, "F 2p": 2, "In 5p": 2, "Np 6d": 1, "the rest": 1}, "shares_within_0.3_eV_of_the_conduction_band_bottom_percent": {"Np 5f": 90, "Br 4p": 7, "F 2p": 2, "In 5p": 1, "the rest": 1}, "shares_of_the_highest_filled_state_percent": {"Br 4p": 41, "In 5s": 31, "Np 5f": 24, "In 5p": 2, "F 2p": 2, "the rest": 1}, "shares_of_the_lowest_empty_state_percent": {"Np 5f": 87, "Br 4p": 7, "F 2p": 2, "In 5p": 2, "the rest": 1}, "other_spins_edge_below_the_valence_band_top_eV": 0.14, "other_spins_edge_above_the_conduction_band_bottom_eV": 0.46, "top_and_bottom_have_opposite_spins": false}, "ground_state": {"method": "r²SCAN+rVV10", "program": "our DFT code", "energy_above_hull_meV_per_atom": 176, "magnetic_order": "ferromagnetic", "kind_of_order_is_decided_in_this_method": false}, "notes_on_the_results": {"notes": ["The remaining notes are on the crystal's structure and ground state.", "The crystal's relaxation moved far from the starting structure.", "The magnetic order is undecided, since the lowest states are too close to rank with confidence.", "The gap depends on the order: in r²SCAN+rVV10 and on the same k-points, another state, with opposed spins and no net moment, has a gap that is 0.07 eV wider."]}, "run_times": {"this_property": ["Our DFT code, r²SCAN+rVV10 single point with density of states (9 atoms, 80 k-points, 810-point k-mesh for the density of states, spin-polarised): 1.8 min on 16 vCPUs (Intel Xeon)."]}}